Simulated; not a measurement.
{"formula": "Sc3Hf3FeBi2", "space_group": "P-62m", "property": "electric field gradients and quadrupole couplings", "method": {"name": "r²SCAN", "program": "dft", "known_error": "In our tests on 74 crystals, none a known magnet or with a U, 83 quadrupole couplings lay typically 10% from the measured ones, but small ones can be far off, and in four salts with nearly degenerate d orbitals Fe's Mössbauer splittings were mostly 1.6 to 3 times too large."}, "notes": ["The gradients are for atoms at rest. Vzz is the tensor's principal value of largest size. A coupling is the size of eQVzz/h, for the isotope's tabulated quadrupole moment Q (Stone, IAEA, INDC(NDS)-0833, 2021, and for Bi arXiv:2503.19488). The gradients are calculated with harder PAW data than usual, which can change the gradients at elements other than Bi by about a tenth.", "Spin–orbit coupling is left out, which can move the gradients at and beside Hf and Bi. In our tests it moved some heavy elements' by next to nothing, and Bi's in Bi₂Se₃ by over half.", "The gradients are those of the magnetic state, whose order, uneven filling of the orbitals or slight distortion can give a site a gradient or an asymmetry that the structure's symmetry forbids. Where it makes a site's atoms differ, the largest is given. An NQR line leaves out the hyperfine field of that order, which would split it.", "The remaining notes are on the crystal's structure and ground state.", "r²SCAN puts the magnetic metals Cr, Fe and Co too low in energy beside many of their compounds, so one that has been made can seem unstable, most of all where that element is among its competing phases.", "r²SCAN can give a metal moments that are too large, or that the real one lacks, and can choose the wrong order."], "caution": "Some of these results are doubtful; see the notes after them.", "structure": {"cell": {"a": 7.714, "c": 3.968}, "sites": [["Sc", "3f", 0.389, 0, 0], ["Hf", "3g", 0.7762, 0, 0.5], ["Fe", "1a", 0, 0, 0], ["Bi", "2d", "1/3", "2/3", 0.5]], "relaxed_in": "r²SCAN", "starting_structure": "a calculated one from the Open Quantum Materials Database"}, "values": {"sites": {"Sc": {"Vzz_1e21_V_per_m2": -3.24, "asymmetry": 0.64, "isotope": "45Sc", "quadrupole_coupling_size_MHz": 17.3, "highest_NQR_line_MHz": 3.54}, "Hf": {"Vzz_1e21_V_per_m2": 7.23, "asymmetry": 0.03, "isotope": "177Hf", "quadrupole_coupling_size_MHz": 589, "highest_NQR_line_MHz": 126}, "Fe": {"Vzz_1e21_V_per_m2": -5.21, "asymmetry": 0.0}, "Bi": {"Vzz_1e21_V_per_m2": 1.05, "asymmetry": 0.0, "Vzz_axis": "along c", "isotope": "209Bi", "quadrupole_coupling_size_MHz": 10.7, "highest_NQR_line_MHz": 1.78}}}, "ground_state": {"method": "r²SCAN", "program": "dft", "energy_above_hull_meV_per_atom": 66, "magnetic_order": "ferromagnetic"}, "notes_on_the_results": {"notes": ["By Löwdin's projections, Bi's p orbital along the axis of Vzz holds 1.32 electrons, and the two across it 1.34 each on average. These counts move charge from anions to cations, so they compare only between sites with like neighbours, and to about 0.03 electron. In our tests an imbalance of under 0.2 electron followed the gradient poorly.", "At Sc, Hf and Fe, a coarser mesh of k-points may change the gradient by up to a quarter, or by 0.04 × 10²¹ V/m² where it is small."]}, "run_times": {"this_property": ["r²SCAN single point with electric field gradients, 2 runs (9 atoms, spin-polarised, 800 eV cutoff): 2.4 min (1,296 k-points) and 4.1 min (2,541 k-points) on 16 vCPUs (AMD EPYC).", "r²SCAN single point (9 atoms, 624 k-points, spin-polarised): 4.2 min on 4 vCPUs (Intel Xeon).", "Together these used 2.0 vCPU-hours."]}}